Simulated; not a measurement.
{"formula": "Hf2Zr3TiN6", "space_group": "C2/m", "property": "plasma frequency and Fermi velocity", "method": {"name": "r²SCAN", "program": "The DFT code and BoltzTraP2 26.3.1", "known_error": "In our tests on 28 metals, its plasma frequencies missed the measured ones by 13% in the median and were mostly too high, most of all in the magnets Fe and FeSn, at 1.7 and 2.6 times the measured."}, "notes": ["The sums over the Fermi surface are at 300 K, without spin–orbit coupling. The plasma frequency is Drude's, unscreened. All electrons are taken to have one mean free path λ, which isn't calculated. Correlations that make electrons heavier are left out."], "caution": "Some of these results are doubtful; see the notes after them.", "values": {"plasma_frequency_eV": 6.93, "rms_fermi_velocity_1e5_m_per_s": 7.85, "resistivity_times_mean_free_path_1e-16_ohm_m2": 8.4, "lowest_plasma_frequency_eV": 6.84, "highest_plasma_frequency_eV": 7.09, "resistivity_times_mean_free_path_along_best_axis_1e-16_ohm_m2": 7.94, "resistivity_times_mean_free_path_along_worst_axis_1e-16_ohm_m2": 8.75}, "structure": {"cell": {"a": 5.522, "b": 9.568, "c": 5.546, "beta": 109.34}, "sites": [["Hf", "4g", 0, 0.1661, 0], ["Zr", "2c", 0, 0, 0.5], ["Zr", "4h", 0, 0.3359, 0.5], ["Ti", "2b", 0, 0.5, 0], ["N", "4i", 0.2479, 0, 0.2388], ["N", "8j", 0.2451, 0.3342, 0.2384]], "relaxed_in": "r²SCAN", "starting_structure": "a calculated one from the Alexandria database"}, "ground_state": {"method": "r²SCAN", "program": "dft", "energy_above_hull_meV_per_atom": 57, "magnetic_order": "none"}, "notes_on_the_results": {"notes": ["The plasma frequency is 7.09 eV at 6° from [101], 6.86 at 5° from [10−1] and 6.84 along b, with a root mean square of 6.93. On their own k-mesh, these sums have 0.34 states per eV and atom at the Fermi level.", "The resistivity times λ is 7.94 × 10⁻¹⁶ Ω m² at 3° from [101], 8.56 along b and 8.75 at 3° from [10−1], with a harmonic mean of 8.40.", "A check of the slopes at some points suggests that the interpolation makes the plasma frequency about 3% too low."]}, "run_times": {"this_property": ["r²SCAN single point with band energies, 15 runs (12 atoms, 288 k-points): from 11 s (bands at 165 k-points) to 53 s (bands at 1,577 k-points) on 16 vCPUs (AMD EPYC), summing to 6.8 min.", "BoltzTraP2, band interpolation and Boltzmann transport, 3 runs (12 atoms, 6 bands): from 16 s (165 irreducible k-points) to 21 s (1,233 irreducible k-points) on 4 vCPUs (AMD EPYC), summing to 53 s.", "BoltzTraP2, band interpolation and Boltzmann transport, 2 runs (12 atoms, 6 bands): 29 s (3,312 irreducible k-points) and 5.3 min (9,462 irreducible k-points) on 32 vCPUs (AMD EPYC).", "Together these used 5.0 vCPU-hours."]}}